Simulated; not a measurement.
{"formula": "CaSc2Au3", "space_group": "P4/mmm", "property": "optical response and colour of a metal", "method": {"name": "r²SCAN", "program": "dft", "known_error": "In our tests on 21 metals, its reflectance near 633 nm missed the measured one by 4 percentage points in the median, but by 19 to 28 in copper, TiN and AuAl₂, and in an earlier test by 38 in VN."}, "notes": ["The spectrum is that of independent particles, without local fields or spin–orbit coupling. The free electrons' damping isn't calculated, but taken as 0.1 eV. The transitions between bands are smeared by 0.1 eV, and their lifetimes, which would smooth peaks and dips, are left out.", "A reflectance is a flat surface's at normal incidence, and the colour is that of its mirror reflection in daylight. They and ε are means over polarisations. The film is free-standing and has that mean ε, and the sunlight is AM1.5G. The sphere is far smaller than the wavelength, and a value for a range is a mean over photon energy. The dip is the lowest clear local minimum from 390 to 750 nm, and its place is only rough.", "r²SCAN puts the filled d bands of Au too high, so any transitions from them begin too low, in a true metal by some tenths of an eV.", "The lowest plasmon is taken as the first energy at which ε₁ rises through zero with an ε₂ under 2, or under 5 if that zero is sharp. The strongest peak of energy loss can lie far higher. Over 8 eV ε₁ often grazes zero, so the plasmon can be many eV wide, and another zero could have counted. Its energy hasn't been tested against measurement."], "values": {"unscreened_plasma_energy_of_free_electrons_eV": 5.01, "least_unscreened_plasma_energy_over_polarisations_eV": 3.26, "polarisation_of_plasmon_and_onset": "across c", "lowest_plasmon_eV": 11.71, "interband_onset_eV": null, "reflectance_percent": {"450 nm": 35, "550 nm": 34, "633 nm": 55, "650 nm": 58}, "permittivity_at_633_nm": {"ε1": -4.2, "ε2": 6.0}, "dip_in_reflectance": {"wavelength_nm": 520, "reflectance_percent": 32}, "interband_ε2": {"0.5 eV": 57, "0.75 eV": 43, "1 eV": 17, "1.25 eV": 9.8, "1.5 eV": 9.3, "2 eV": 5.5, "3 eV": 8.2, "5 eV": 6.7}, "plasmonic_quality_−ε1/ε2_at_633_nm": 0.7, "colour_CIELAB": {"L*": 68, "a*": 15, "b*": 3, "C*": 15}, "sunlight_absorbed_by_an_opaque_piece_percent": 39, "daylight_through_a_10_nm_film_percent": 54, "width_of_hyperbolic_range_eV": 0.0, "absorption_of_a_small_sphere_in_water_um2_per_um3": {"400 to 700 nm": 29, "700 to 1350 nm": 6.9}, "mean_interband_ε2_from_800_to_2500_nm": 25}, "structure": {"cell": {"a": 3.45, "c": 10.42}, "sites": [["Ca", "1a", 0, 0, 0], ["Sc", "2g", 0, 0, 0.3396], ["Au", "1d", 0.5, 0.5, 0.5], ["Au", "2h", 0.5, 0.5, 0.1986]], "relaxed_in": "r²SCAN", "starting_structure": "a calculated one from the Alexandria database"}, "ground_state": {"method": "r²SCAN", "program": "dft", "energy_above_hull_meV_per_atom": 7, "magnetic_order": "none"}, "notes_on_the_results": {"notes": ["The free electrons' plasma energy is 5.01 eV (5.7 across c and 3.3 along c). The plasmon is given for light polarised across c, where the crystal conducts best. That polarisation's ε₁ first rises through zero at 2.28 eV, but with an ε₂ of 5.6 that is too damped to count as a plasmon. The lowest zero that is sharp, or has little loss, is the plasmon at 11.71 eV.", "Up to 8 eV, the mean ε₂ of the transitions between bands has local peaks of 8.2 at 3.1 eV and 9.0 at 6.1 eV. For light polarised across c, the ε₂ of the transitions between bands is already over 1 at 0.3 eV, the lowest energy that is looked at, so no onset is given. A clear window, in which it stays under 1 just above the plasmon, is looked for only where the plasmon lies under 5 eV.", "At 633 nm, depending on the polarisation, it reflects 57% across c and 50% along c, a contrast of 6 points by the unrounded values.", "Between 0.5 and 5 eV, a small sphere of it in water absorbs with its most prominent peak at 2.04 eV, where its cross-section for each volume is 39 μm² per μm³ and ε is −3.1 + 5.0i for the polarisation that absorbs most. The sphere's plasmon needs ε₁ near −3.5 and a small ε₂.", "From 3.34 eV to 3.64 eV, ε₁ is negative for one polarisation and positive for another, and that is the widest of several such stretches. But to count as hyperbolic it has to be larger in size than ε₂ in both, and no such range is 0.05 eV wide. Within that stretch it comes nearest at 3.48 eV, where ε is −0.49 + 7.3i across c and 1.9 + 7.2i along c."]}, "run_times": {"this_property": ["r²SCAN single point with independent-particle optics (6 atoms, 486 k-points, 51 empty bands, k·p interpolation between the k-points): 7.3 min on 4 vCPUs (AMD EPYC)."]}}